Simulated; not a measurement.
{"formula": "Au7Sn3", "space_group": "C2/m", "property": "optical response and colour of a metal", "method": {"name": "r²SCAN", "program": "dft", "known_error": "In our tests on 21 metals, its reflectance near 633 nm missed the measured one by 4 percentage points in the median, but by 19 to 28 in copper, TiN and AuAl₂, and in an earlier test by 38 in VN."}, "notes": ["The spectrum is that of independent particles, without local fields or spin–orbit coupling. The free electrons' damping isn't calculated, but taken as 0.1 eV. The transitions between bands are smeared by 0.1 eV, and their lifetimes, which would smooth peaks and dips, are left out.", "A reflectance is a flat surface's at normal incidence, and the colour is that of its mirror reflection in daylight. They and ε are means over polarisations. The film is free-standing and has that mean ε, and the sunlight is AM1.5G. The sphere is far smaller than the wavelength, and a value for a range is a mean over photon energy.", "r²SCAN puts the filled d bands of Au too high, so any transitions from them begin too low, in a true metal by some tenths of an eV.", "The lowest plasmon is taken as the first energy at which ε₁ rises through zero with an ε₂ under 2, or under 5 if that zero is sharp. The strongest peak of energy loss can lie far higher. Over 8 eV ε₁ often grazes zero, so the plasmon can be many eV wide, and another zero could have counted. Its energy hasn't been tested against measurement."], "structure": {"cell": {"a": 19.816, "b": 3.769, "c": 5.578, "beta": 101.43}, "sites": [["Au", "2a", 0, 0, 0], ["Au", "4i", 0.1844, 0, 0.7028], ["Au", "4i", 0.3938, 0, 0.6749], ["Au", "4i", 0.4133, 0, 0.1816], ["Sn", "2c", 0, 0, 0.5], ["Sn", "4i", 0.2068, 0, 0.21]], "relaxed_in": "r²SCAN", "starting_structure": "a calculated one from the Alexandria database"}, "values": {"unscreened_plasma_energy_of_free_electrons_eV": 5.82, "least_unscreened_plasma_energy_over_polarisations_eV": 5.41, "polarisation_of_plasmon_and_onset": "in the direction in which the crystal conducts best", "lowest_plasmon_eV": 10.04, "interband_onset_eV": null, "reflectance_percent": {"450 nm": 70, "550 nm": 74, "633 nm": 75, "650 nm": 75}, "permittivity_at_633_nm": {"ε1": -20, "ε2": 22}, "interband_ε2": {"0.5 eV": 139, "0.75 eV": 87, "1 eV": 52, "1.25 eV": 40, "1.5 eV": 33, "2 eV": 20, "3 eV": 8.8, "5 eV": 5.0}, "plasmonic_quality_−ε1/ε2_at_633_nm": 0.91, "colour_CIELAB": {"L*": 89, "a*": -1, "b*": 3, "C*": 3}, "sunlight_absorbed_by_an_opaque_piece_percent": 24, "daylight_through_a_10_nm_film_percent": 20, "width_of_hyperbolic_range_eV": 0.0, "absorption_of_a_small_sphere_in_water_um2_per_um3": {"400 to 700 nm": 14, "700 to 1350 nm": 2.6}, "mean_interband_ε2_from_800_to_2500_nm": 64}, "ground_state": {"method": "r²SCAN", "program": "dft", "energy_above_hull_meV_per_atom": 50, "magnetic_order": "none"}, "notes_on_the_results": {"notes": ["The free electrons' plasma energy is 5.82 eV (6.0 along b, 6.0 at 10° from a and 5.4 at 22° from c). The plasmon is given for light polarised in the direction in which the crystal conducts best. With the transitions between bands, the lowest plasmon lies at 10.04 eV, where that polarisation's ε₁ rises through zero and ε₂, with the free electrons' part, is 1.8.", "For light polarised in the direction in which the crystal conducts best, the ε₂ of the transitions between bands is already over 1 at 0.3 eV, the lowest energy that is looked at, so no onset is given. A clear window, in which it stays under 1 just above the plasmon, is looked for only where the plasmon lies under 5 eV.", "At 633 nm, depending on the polarisation, the reflectance runs from 71 to 77%, a contrast of 6 points.", "The absorption of a small sphere of it in water has no strong, clear peak between 0.5 and 5 eV, but rises to 105 μm² per μm³ by 5 eV. The sphere's plasmon needs ε₁ near −3.5 and a small ε₂."]}, "run_times": {"this_property": ["r²SCAN single point with independent-particle optics (10 atoms, 336 k-points, 168-point k-mesh for the optics, 149 bands, k·p interpolation between the k-points): 42 s on 16 vCPUs (Intel Xeon)."]}}